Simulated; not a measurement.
{"formula": "Cs2Pd3S4", "space_group": "P6_3/mmc", "property": "relaxed structure and formation energy", "method": {"name": "r²SCAN+rVV10", "program": "dft"}, "notes": ["A learned potential took the relaxation's first steps, and DFT finished it. No distortion of lower symmetry was looked for, except any that an order of spins or orbitals brings, so the crystal may be unstable against one.", "The hull is built from a list of measured and predicted phases of these elements, in the same method. Most of those were relaxed by a learned potential and then loosely by DFT, which in a few left the potential's cell as it was.", "In our tests the cohesive energies of 22 transition metals missed by 0.4 eV per atom on average, and a compound carries its elements' errors in proportion.", "A label such as S1 counts that element's sites, in the structure's order.", "The formation energy is relative to bcc Cs, fcc Pd (ferromagnetic in r²SCAN+rVV10, unlike the real metal; the moments lower that metal by about 10 meV per Pd atom) and orthorhombic S₈.", "The gap in r²SCAN+rVV10 is typically 20 to 30% too narrow, by our tests."], "values": {"formation_energy_eV_per_atom": -0.887, "energy_above_hull_meV_per_atom": 10, "cohesive_energy_eV_per_atom": 3.91, "band_gap_eV": 1.58, "gap_is_direct": false, "least_direct_gap_eV": 1.65, "density_g_per_cm3": 4.84, "volume_Å3_per_atom": 27.2, "magnetic_order": "none", "dimensions_of_bonding": 3, "is_polar": false, "nearest_neighbours_Å": {"Pd–S": 2.35, "Cs–S": 3.54}, "neighbours": {"Cs": "7 S (1 at 3.54 and 6 at 3.66 Å)", "Pd": "4 S (2 at 2.35 and 2 at 2.36 Å) [PdS₄ square, angles 81 to 99°]", "S1": "3 Pd at 2.35 Å and 3 Cs at 3.66 Å", "S2": "3 Pd at 2.36 Å and 4 Cs (1 at 3.54 and 3 at 3.66 Å)"}, "shortest_distances_of_other_pairs_Å": {"Pd–Pd": 3.09, "Cs–Pd": 3.85}, "lowest_mixture_of_other_formulas": [{"formula": "Cs2PdS2", "space_group": "Immm", "share_of_atoms": 0.556, "formation_energy_eV_per_atom": -1.091, "structure_is_by_analogy": true}, {"formula": "PdS", "space_group": "P4_2/m", "share_of_atoms": 0.444, "formation_energy_eV_per_atom": -0.469, "structure_is_from": "the Materials Project"}], "energy_above_that_mixture_meV_per_atom": -72}, "measured": ["Measured on Cs2Pd3S4 (C2/m): density 4.93 g/cm³ (pycnometry).", "Measured on Cs2Pd3S4 (C2/m): density 5.07 g/cm³ (X-ray).", "Measured on Cs2Pd3S4 (C2/m): volume 25.94 Å³/atom (diffraction)."], "structure": {"cell": {"a": 6.195, "c": 14.728}, "sites": [["Cs", "4f", "1/3", "2/3", 0.0947], ["Pd", "6h", 0.8337, 0.6674, 0.25], ["S", "4e", 0, 0, 0.1462], ["S", "4f", "1/3", "2/3", 0.6459]], "relaxed_in": "r²SCAN+rVV10", "before_relaxation": {"source": "a guess, made by putting other elements into another crystal's structure, and relaxing or resizing it with learned potentials", "space_group": "P6_3/mmc", "cell": {"a": 6.239, "c": 15.004}, "sites": [["Cs", "4f", "1/3", "2/3", 0.0949], ["Pd", "6h", 0.8338, 0.6676, 0.25], ["S", "4e", 0, 0, 0.1481], ["S", "4f", "1/3", "2/3", 0.6477]]}}, "notes_on_the_results": {"notes": ["Through its 4 S, Pd shares edges with 4 Pd. That count leaves out Cs.", "The crystal lies 10 meV per atom above another structure of this formula, one from the Materials Project in space group Fmmm. That structure has a formation energy of −0.896 eV per atom and 25.9 Å³ per atom, and is listed with 9 atoms in its primitive cell. On its own mesh of k-points, that structure's gap is 1.5 eV in r²SCAN+rVV10. The Materials Project or the COD lists a sample in that space group.", "The relaxed crystal is itself among the listed phases, one built by analogy with a form of Cs₂Ni₃S₄.", "No moments survive from a start with parallel spins.", "The band gap is indirect, from Γ to a point near k = (0.24, 0.14, 0). The least direct gap lies at a point near k = (0.24, 0.14, 0). Here k is in the reciprocal axes of the conventional cell."], "on_the_method": {"known_error": "On compounds with a large volume per atom in our tests, it missed measured formation enthalpies by 0.06 eV per atom and volumes by 1.7% on average. Its competing phases and elements may have used any of our builds. Put on one zero, their energies agreed within 0.13 meV per atom in nine of ten, but about one magnetic run in fifty ended in another state."}}, "run_times": {"relaxation_and_ground_state": ["The learned potential PET-MAD, first guess at the structure, which DFT may not use (18 atoms): 7 s on 4 vCPUs (Intel Xeon).", "r²SCAN+rVV10 single point, 2 runs (18 atoms): 13 s (108 k-points) and 24 s (32 k-points, spin-polarised) on 4 vCPUs (Intel Xeon).", "r²SCAN+rVV10 relaxation (18 atoms, 32 k-points, 5 steps): 10 s on 16 vCPUs (Intel Xeon).", "r²SCAN+rVV10 single point with band energies, 2 runs (18 atoms, 32 k-points): 15 s (bands at 27 k-points) and 26 s (bands at 41 k-points) on 16 vCPUs (Intel Xeon).", "Together these used 17 vCPU-minutes."]}}